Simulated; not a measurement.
{"formula": "TlCuVCl5", "space_group": "C2/c", "property": "effective masses", "method": {"name": "r²SCAN+U+rVV10 without spin–orbit coupling or phonons, as the bare bands' conductivity masses, averaged over each edge's carriers at 300 K", "program": "The DFT code and BoltzTraP2 26.3.1"}, "notes": ["A carrier's mass is the harmonic mean over directions.", "The distance to the next band is the least at one k-point, among the states within 0.1 eV of the edge.", "A density-of-states mass is that of one band with both spins which would hold as many carriers.", "Spin–orbit coupling on its heavy atoms can change the masses markedly.", "The moments are held in their order, which a real crystal may have lost at 300 K. Another order, even of nearly the same energy, can halve or double a heavy mass.", "These masses can depend strongly on the U, and with the same U two codes differed by a quarter in one of our tests. Real carriers in such a crystal may hop as small polarons, which are left out.", "Coordinates of k are in the reciprocal axes of the conventional cell.", "The remaining notes are on the crystal's structure and ground state.", "r²SCAN binds monovalent Cu in halides too weakly against divalent Cu and the metal, by 0.3 to 0.5 eV for each Cu atom in our tests against measurement. So it makes the real CuCl, CuBr and CuI unstable, and halides with less Cu too stable.", "In our tests on five chlorides and bromides, the gap in r²SCAN with a U was up to 1.5 eV too narrow.", "r²SCAN+U+rVV10 can choose the wrong magnetic order, or give one to a crystal that really has none."], "caution": "Some of these results are doubtful; see the notes after them.", "values": {"electron_mass_mₑ": 3.5, "electron_masses_by_direction_mₑ": {"at 14° from the normal to the bc plane": 1.9, "along b": 3.9, "at 14° from c": 11}, "electron_density_of_states_mass_mₑ": 4.7, "effective_density_of_conduction_states_at_300_K_per_cm3": 2.6e+20, "conduction_bottom_at": "near k = (0.32, 0.04, 0.06)", "distance_to_the_next_conduction_band_of_its_spin_eV": 0.0, "distance_to_the_conduction_bottom_of_the_other_spin_eV": 1.77, "hole_mass_mₑ": 6.0, "hole_masses_by_direction_mₑ": {"along b": 5.4, "at 9° from the normal to the bc plane": 5.7, "at 9° from c": 7.3}, "hole_density_of_states_mass_mₑ": 4.0, "effective_density_of_valence_states_at_300_K_per_cm3": 2e+20, "valence_top_at": "Γ", "distance_to_the_next_valence_band_of_its_spin_eV": 0.0, "distance_to_the_valence_top_of_the_other_spin_eV": 0.24}, "structure": {"cell": {"a": 8.07, "b": 11.048, "c": 9.056, "beta": 109.63}, "sites": [["Tl", "4e", 0, 0.3513, 0.25], ["Cu", "4e", 0, 0.6809, 0.25], ["V", "4a", 0, 0, 0], ["Cl", "4e", 0, 0.0741, 0.25], ["Cl", "8f", 0.1046, 0.1959, 0.598], ["Cl", "8f", 0.2026, 0.4269, 0.9485]], "relaxed_in": "r²SCAN+U+rVV10 (U = 1 eV on V)", "starting_structure": "a calculated one from the Alexandria database"}, "ground_state": {"method": "r²SCAN+U+rVV10", "program": "dft", "energy_above_hull_meV_per_atom": 31, "magnetic_order": "ferromagnetic"}, "notes_on_the_results": {"notes": ["HSE06 puts the conduction bottom at zone-boundary point k = (0, 1, 0), so the electrons' masses may differ from these.", "The gap of these bands, 0.37 eV, is well under HSE06's, 1.78, but HSE06 can overstate the gaps of such compounds, so either may be the nearer.", "The real crystal may be a metal, without these band edges."], "on_the_method": {"known_error": "We have no test on magnets or on bands as narrow as its electrons' and holes', whose masses depend strongly on the functional and the U, and whose real carriers often hop as small polarons."}}, "run_times": {"this_property": ["r²SCAN+U+rVV10 single point with band energies, 7 runs (16 atoms, 120 k-points, spin-polarised): from 23 s (bands at 13 k-points) to 2.3 min (bands at 320 k-points) on 16 vCPUs (Intel Xeon), summing to 8.0 min.", "BoltzTraP2, band interpolation and Boltzmann transport (16 atoms, 14 bands, 569 irreducible k-points): 24 s on 4 vCPUs (AMD EPYC).", "Together these used 2.2 vCPU-hours."]}}